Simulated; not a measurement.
{"formula": "Ba2Y3Si2O8F5", "space_group": "Pba2", "property": "large polarons", "method": {"name": "r²SCAN, by Fröhlich's model and Feynman's solution of it, from the band masses, the Born charges and the vibrations at Γ", "program": "dft", "known_error": "In our tests on six simple semiconductors and halides, the electrons' coupling lay within 20% of the value that follows from measurements in five (listed by Devreese, arXiv:cond-mat/0004497) and was half of it in CuCl (whose measured phonon we took from memory), and holes, edges of d or f bands and compounds of Pb, Bi or Po weren't tested."}, "notes": ["Masses are in electron masses, at the polar phonons' energy from each band edge, and α is the Fröhlich coupling. The model leaves out short-range forces, which can trap a carrier whatever its α.", "Here k is in the reciprocal vectors of the cell that is given.", "The remaining notes are on the crystal's structure and ground state.", "The gap in r²SCAN is typically 20 to 30% too narrow, by our tests."], "caution": "Some of these results are doubtful; see the notes after them.", "values": {"electron_frohlich_coupling": 3.33, "electron_polaron_binding_meV": 175, "electron_polaron_mass_m_e": 1.2, "hole_frohlich_coupling": null, "hole_polaron_binding_meV": null, "hole_polaron_mass_m_e": null, "mean_longitudinal_polar_phonon_meV": 50}, "structure": {"cell": {"a": 8.874, "b": 12.647, "c": 5.095}, "sites": [["Ba", "4c", 0.1414, 0.2945, 0], ["Y", "2a", 0, 0, 0.0042], ["Y", "4c", 0.1781, 0.5609, 0.444], ["Si", "4c", 0.0766, 0.8429, 0.4386], ["O", "4c", 0.0825, 0.8581, 0.7536], ["O", "4c", 0.0885, 0.1264, 0.3176], ["O", "4c", 0.1222, 0.7259, 0.3339], ["O", "4c", 0.1873, 0.9259, 0.2804], ["F", "2b", 0, 0.5, 0.1551], ["F", "4c", 0.0622, 0.4102, 0.6093], ["F", "4c", 0.2273, 0.0779, 0.8436]], "relaxed_in": "r²SCAN", "starting_structure": "a measured one from the Crystallography Open Database"}, "ground_state": {"method": "r²SCAN", "program": "dft", "energy_above_hull_meV_per_atom": 3, "magnetic_order": "none"}, "notes_on_the_results": {"notes": ["ε∞ is 2.89 and ε₀ is 10.7, and 1/ε∞ − 1/ε₀, as a mean over directions, is 0.253. The longitudinal polar modes that screen most lie between 16 and 123 meV. One mean stands for them only roughly.", "Electrons, at Γ: the conductivity mass is 0.57, and α uses ⟨√m⟩² = 0.57. Summed over the polar modes, α is 3.33, and with a mean phonon of 50 meV the length √(ħ/2mω) is 11.5 Å. The polaron is bound by 175 meV, and its mass is 1.2.", "Holes, at the zone-boundary point k = (0, 0, 0.5): the conductivity mass is 5.5, and α uses ⟨√m⟩² = 7.7. Summed over the polar modes, α is 12.11, and with a mean phonon of 50 meV the length √(ħ/2mω) is 3.1 Å. The polaron is bound by 926 meV, and its mass is 11000. With the band's anisotropy, the coupling is taken to add to the polaron's mass as α = 18.50 would in a round band. By direction and band, the masses run from about 2.6 to 170 or more, so one mass stands for them only roughly. The polaron's binding and mass are unsure, since so strongly coupled a carrier may well trap itself and hop, which a large polaron's model doesn't describe. None of these numbers for the holes counts as a value, since in r²SCAN another valley at Γ, or a flat stretch of the band, lies within 0.05 eV of their edge, and the model leaves that out."]}, "run_times": {"this_property": ["r²SCAN DFPT Γ-point phonons, permittivity and Born charges with their ground state (40 atoms, 24 k-points, further k-points of its own for the field's response): 5.1 min on 16 vCPUs (AMD EPYC).", "r²SCAN single point with band energies, 4 runs (40 atoms, 24 k-points): from 23 s (bands at 10 k-points) to 61 s (bands at 56 k-points) on 16 vCPUs (AMD EPYC), summing to 2.9 min.", "Together these used 2.1 vCPU-hours."]}}